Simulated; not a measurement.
{"formula": "BaMn(SO4)2", "space_group": "C2/m", "property": "electric field gradients and quadrupole couplings", "method": {"name": "r²SCAN+U (U = 1.7 eV on Mn)", "program": "dft", "known_error": "In our tests on 74 crystals, none a known magnet or with a U, 83 quadrupole couplings lay typically 10% from the measured ones, but small ones can be far off, and in four salts with nearly degenerate d orbitals Fe's Mössbauer splittings were mostly 1.6 to 3 times too large."}, "notes": ["The gradients are for atoms at rest. Vzz is the tensor's principal value of largest size. A coupling is the size of eQVzz/h, for the isotope's tabulated quadrupole moment Q (Stone, IAEA, INDC(NDS)-0833, 2021). A site's number counts its element's sites in the structure's order.", "The gradients are those of the magnetic state, whose order, uneven filling of the orbitals or slight distortion can give a site a gradient or an asymmetry that the structure's symmetry forbids. Where it makes a site's atoms differ, the largest is given. An NQR line leaves out the hyperfine field of that order, which would split it.", "The remaining notes are on the crystal's structure and ground state.", "In our tests on oxides of divalent Mn or Ni, the gap in r²SCAN with a U was mostly too narrow, by up to 1.8 eV.", "r²SCAN+U can choose the wrong magnetic order, or give one to a crystal that really has none."], "values": {"sites": {"Ba": {"Vzz_1e21_V_per_m2": -14.0, "asymmetry": 0.33, "isotope": "137Ba", "quadrupole_coupling_size_MHz": 80.1, "highest_NQR_line_MHz": 40.8}, "Mn": {"Vzz_1e21_V_per_m2": -2.25, "asymmetry": 0.25, "Vzz_axis": "at 19° to its shortest bond (to O)", "isotope": "55Mn", "quadrupole_coupling_size_MHz": 18.0, "highest_NQR_line_MHz": 5.32}, "S": {"Vzz_1e21_V_per_m2": -0.65, "asymmetry": 0.38, "isotope": "33S", "quadrupole_coupling_size_MHz": 1.1, "highest_NQR_line_MHz": 0.561}, "O1": {"Vzz_1e21_V_per_m2": 14.0, "asymmetry": 0.14, "isotope": "17O", "quadrupole_coupling_size_MHz": 8.66, "highest_NQR_line_MHz": 2.59}, "O2": {"Vzz_1e21_V_per_m2": 13.3, "asymmetry": 0.01, "isotope": "17O", "quadrupole_coupling_size_MHz": 8.24, "highest_NQR_line_MHz": 2.47}, "O3": {"Vzz_1e21_V_per_m2": 13.7, "asymmetry": 0.13, "isotope": "17O", "quadrupole_coupling_size_MHz": 8.46, "highest_NQR_line_MHz": 2.53}}}, "structure": {"cell": {"a": 8.361, "b": 5.307, "c": 7.933, "beta": 94.72}, "sites": [["Ba", "2a", 0, 0, 0], ["Mn", "2c", 0, 0, 0.5], ["S", "4i", 0.3738, 0, 0.7182], ["O", "4i", 0.2461, 0, 0.5821], ["O", "4i", 0.3136, 0, 0.8896], ["O", "8j", 0.0245, 0.2717, 0.2947]], "relaxed_in": "r²SCAN+U (U = 1.7 eV on Mn)", "starting_structure": "a guess, made by putting other elements into a structure that a learned potential had relaxed, and scaling its cell"}, "ground_state": {"method": "r²SCAN+U", "program": "dft", "energy_above_hull_meV_per_atom": 19, "magnetic_order": "antiferromagnetic"}, "notes_on_the_results": {"notes": ["By Löwdin's projections, Mn's d orbitals hold 5.18 electrons, and dxy + dx²−y² − (dxz + dyz)/2 − dz² is 0.00, with z along the axis of Vzz. These counts move charge from anions to cations, so they compare only between sites with like neighbours, and to about 0.03 electron. A positive imbalance makes Vzz more positive, but uneven p orbitals, which aren't counted, often outweigh it."]}, "run_times": {"this_property": ["r²SCAN+U single point with electric field gradients (24 atoms, 120 k-points, spin-polarised): 44 s on 16 vCPUs (Intel Xeon).", "r²SCAN+U single point (24 atoms, 120 k-points, spin-polarised): 38 s on 16 vCPUs (Intel Xeon).", "Together these used 22 vCPU-minutes."]}}